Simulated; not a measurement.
{"what": "The passage of one B atom through monolayer 1H-WS₂ with one S vacancy in the upper face.", "series": ["Non-metal atoms through monolayer 1H-WS₂ with one S vacancy in the upper face (the atom changes)", "B atoms through openings in monolayer 1H-WS₂ (the opening changes)", "B atoms through sheets with one chalcogen vacancy in the upper face (the sheet changes)"], "method": "Plane-wave PAW DFT in VASP 6.6.1, with Gaussian smearing of 0.01 eV, and a correction of the energy for the cell's dipole. Structures, and every value that names no other method, are from r²SCAN+rVV10 on Γ alone, at its own lattice constant. Structures, paths and vibrations are on quicker settings (450 eV, coarser grids and softer datasets), and the values under energies are single points at 500 eV. At each minimum and top the next lower total moment was tried too. So was the next higher, if the free guest and the empty sheet have that much, if moments were opposed, or if the gap for turning a spin was under 1.2 eV. Where a low-lying state had two or more unpaired electrons on separate atoms, one start with those opposed was tried as well. The values of HSE06+D3(BJ), rev-vdW-DF2, RPBE+D3(0) are single points at those structures, from r²SCAN+rVV10's lowest spin state and any of another total within 0.4 eV, and not their own minima or saddles. D3 is added by the library dftd3, with no three-body term. Each value under energies includes the change that r²SCAN+rVV10 gave on a shifted 2×2 k-mesh. The periodic cell is neutral, with one guest, and the sheet free-standing, with no substrate or field. Spin is collinear, with no spin–orbit coupling. Energies are static, with no zero-point or thermal terms, except where they say so.", "search": "The learned potential PET-MAD-S 1.6 proposed the structures: it dropped the atom on up to ten spots of each face (or of one, where they're alike) and put it at 16 random places in the sheet, all within 2.4 Å of the defect's middle, and relaxed 14 ways through, of which 2 had their minima relaxed in DFT. The minima and tops given here were then relaxed in r²SCAN+rVV10, with every atom free and the cell fixed, by our own optimiser. A hop's images were roughly relaxed across it, each with a spring to its proposed place, and its saddle was then converged with no spring. A saddle's order was tested only in the guest's own vibrations. The atom was also dropped into the widest channel in r²SCAN+rVV10 itself, and straight over the potential's best landing if that lay within the sheet and no other drop had reached it. The path is the lowest over all those hops, which may be joined through copies by symmetry. Hops that looked far lower than the highest weren't climbed. No path was tried on which the atom stays behind in place of one of the sheet's, or carries one away, so a lower route may exist.", "lab_check": "This kind missed its only measured barrier: r²SCAN+rVV10 gives 4.2 eV for H through flat graphene, four times the 1.0 eV that one lab infers for it (Sun et al., arXiv:1912.09220), perhaps of another process. H's binding to graphene is within 3% of a value inferred from its lifetime on graphite, and Si's bond in graphene's vacancy within 4% of its imaged length. Six of seven observed sites or moments are right. The exception is H on h-BN, which is seen on B in a thin film, and here rests unbonded. Nothing is checked for the chalcogenides, or for a barrier at a defect.", "known_errors": "The search can miss a lower path or minimum. Two random cases that were searched again, harder and from another seed, gave the same within 1 meV, which is too few to say how often. The cell's size is still untested for atoms. The other functionals are at the main one's lattice constant, so part of their spread is strain. In graphene and h-BN, RPBE gains about 0.8 eV for each Å by which the sheet's bonds lengthen in all, which can be most of a low barrier, and rev-vdW-DF2 a third of that. ", "definitions": "A minimum counts if the guest has pulled none of the sheet's atoms from its place and lies within 3.2 Å of the defect's axis, or else only where no other was found. A landing is the lowest such one that an atom dropped from that side relaxed into, which can lie within the sheet, or any lower one on the paths at over 2.1 Å from the middle on that side, if the way from there has the same top. A barrier is the path's top over that landing, so it leaves out the energy to get away again afterwards. The binding energy is the free atom's and the empty sheet's, less that of the deepest minimum that counts, which needn't lie on the path. A height is over the sheet's middle plane, as that lies about the atom.", "empty_sheet": {"cell": "W27S53", "lattice_constant_A": 3.175, "faces_are_alike": false, "widest_straight_channel_radius_to_the_nuclei_A": 1.76, "cell_moment_muB": 0, "gap_between_the_cells_levels_at_Γ_eV": {"r²SCAN+rVV10": 1.48, "HSE06+D3(BJ)": 1.93}, "about": "It was relaxed from the lowest form that an earlier search, in our DFT code, had found from starts near the plain cut. One whose atoms have hopped to other sites could be lower.", "largest_move_as_the_opening_relaxed_A": 0.13}, "free_atom_moment_muB": {"r²SCAN+rVV10": 1.0, "HSE06+D3(BJ)": 1.0, "rev-vdW-DF2": 1.0, "RPBE+D3(0)": 1.0}, "outcome": "In r²SCAN+rVV10 the top lies 2.2 eV under the free atom, so the barrier and any rate are only those of moving between two bound sites, and not of getting free.", "energies": {"barrier_from_above_eV": {"r²SCAN+rVV10": 2.98, "HSE06+D3(BJ)": 2.93, "rev-vdW-DF2": 2.9, "RPBE+D3(0)": 2.96}, "barrier_from_below_eV": {"r²SCAN+rVV10": 1.01, "HSE06+D3(BJ)": 0.82, "rev-vdW-DF2": 0.94, "RPBE+D3(0)": 1.13}, "binding_energy_eV": {"r²SCAN+rVV10": 5.15, "HSE06+D3(BJ)": 5.42, "rev-vdW-DF2": 5.05, "RPBE+D3(0)": 4.91}, "top_over_the_free_atom_eV": {"r²SCAN+rVV10": -2.17, "HSE06+D3(BJ)": -2.49, "rev-vdW-DF2": -2.16, "RPBE+D3(0)": -1.95}, "deepest_minimum_over_an_adatom_on_the_perfect_sheet_eV": {"r²SCAN+rVV10": -3.1, "HSE06+D3(BJ)": -3.27, "rev-vdW-DF2": -3.02, "RPBE+D3(0)": -2.88}, "top_over_an_adatom_on_the_perfect_sheet_eV": {"r²SCAN+rVV10": -0.12, "HSE06+D3(BJ)": -0.34, "rev-vdW-DF2": -0.12, "RPBE+D3(0)": 0.08}}, "agreement": {"barrier_from_above": "The 4 functionals span 0.080 eV (3% of r²SCAN+rVV10's value), and agree on the sign.", "binding_energy": "The 4 functionals span 0.51 eV (10% of r²SCAN+rVV10's value), and agree on the sign.", "top_over_the_free_atom": "The 4 functionals span 0.54 eV (25% of r²SCAN+rVV10's value), and agree on the sign."}, "the_guest's_vibrations_per_cm": {"about": "Harmonic, and negative where imaginary. The sheet is held still, so the top's lowest, which is taken as the one along the path, can be real. Those under about 100, or 200 for H, are within the noise.", "at_the_landing_from_above": [494, 525, 590], "at_the_top": [411, 553, 946]}, "what_zero_point_energy_would_add_to_the_barrier_eV": -0.01, "rates": {"about": "Passages a second of an atom at the upper landing, by harmonic transition-state theory with no tunnelling: the prefactor times exp(−barrier/kT). The prefactor has only the guest's own vibrations and zero-point energy, with the sheet held still and soft or imaginary modes taken as at least 50 cm⁻¹, so it's rough, by a factor of ten or more. It leaves out getting away on the far side, and the atom's leaving, pairing or etching the sheet by easier ways.", "at_25_C": {"log10_of_the_prefactor_per_s": 12.8, "log10_of_the_rate_per_s": {"r²SCAN+rVV10": -37.5, "HSE06+D3(BJ)": -36.7, "rev-vdW-DF2": -36.2, "RPBE+D3(0)": -37.2}, "spread_in_decades": 1.4}, "at_400_C": {"log10_of_the_prefactor_per_s": 12.9, "log10_of_the_rate_per_s": {"r²SCAN+rVV10": -9.4, "HSE06+D3(BJ)": -9.0, "rev-vdW-DF2": -8.8, "RPBE+D3(0)": -9.2}, "spread_in_decades": 0.6}}, "landing_from_above": {"height_A": 0.92, "nearest_neighbours_A": {"W": [2.08, 2.1, 2.18]}, "moment_in_the_guest's_paw_sphere_muB": 0.06, "guest_bader_charge_e": -0.37, "largest_move_of_a_sheet_atom_A": 0.16, "cell_moment_muB": {"r²SCAN+rVV10": 1.0, "HSE06+D3(BJ)": 1.0, "rev-vdW-DF2": 1.0, "RPBE+D3(0)": 1.0}, "gap_between_the_cells_levels_at_Γ_eV": {"r²SCAN+rVV10": 0.33, "HSE06+D3(BJ)": 0.65}}, "landing_from_below": {"height_A": -1.45, "nearest_neighbours_A": {"S": [1.84, 1.85, 2.02], "W": [2.06]}, "moment_in_the_guest's_paw_sphere_muB": 0.02, "guest_bader_charge_e": 1.11, "largest_move_of_a_sheet_atom_A": 0.64, "sheet_bonds_opened": ["S–W from 2.39 to 3.16 Å", "S–W from 2.39 to 3.15 Å"], "cell_moment_muB": {"r²SCAN+rVV10": 1.0, "HSE06+D3(BJ)": 1.0, "rev-vdW-DF2": 1.0, "RPBE+D3(0)": 1.0}, "gap_between_the_cells_levels_at_Γ_eV": {"r²SCAN+rVV10": 0.76, "HSE06+D3(BJ)": 1.19}}, "top_of_the_path": {"height_A": -0.23, "nearest_neighbours_A": {"S": [1.88, 2.01], "W": [2.01, 2.04, 2.32]}, "moment_in_the_guest's_paw_sphere_muB": 0.0, "guest_bader_charge_e": 0.18, "largest_move_of_a_sheet_atom_A": 0.51, "sheet_bonds_opened": ["S–W from 2.39 to 3.05 Å"], "cell_moment_muB": {"r²SCAN+rVV10": 1.0, "HSE06+D3(BJ)": 1.0, "rev-vdW-DF2": 1.0, "RPBE+D3(0)": 1.0}, "gap_between_the_cells_levels_at_Γ_eV": {"r²SCAN+rVV10": 0.68, "HSE06+D3(BJ)": 1.17}, "energy_of_deforming_the_sheet_alone_eV": 3.04}, "path": {"about": "From above to below, in r²SCAN+rVV10 on the quicker settings and the coarser mesh. Energies count from the landing from above, and the images' include the smearing's entropy. Images are only roughly relaxed, on springs, and can lie a few per cent over a saddle. Of two humps in a hop that mirror each other only one was climbed.", "steps": [{"minimum_eV": 0.0, "height_A": 0.92, "nearest_neighbours_A": {"W": [2.08, 2.1, 2.18]}}, {"hop": "climbed", "top_eV": 2.12, "images_height_A": [0.92, 1.13, 1.2, 1.32, 1.36], "images_eV": [0.0, 0.5, 1.48, 2.12, 2.08], "images_cell_moment_muB": [1.0, 1.0, 1.0, 1.0, 1.0]}, {"minimum_eV": 2.08, "height_A": 1.36, "nearest_neighbours_A": {"S": [1.84, 1.88], "W": [2.17, 2.34, 2.42]}}, {"hop": "climbed", "top_eV": 2.92, "images_height_A": [1.36, 0.98, 0.55, 0.11, -0.3, -0.23, -0.59, -0.82, -1.27], "images_eV": [2.08, 2.0, 2.04, 2.33, 2.62, 2.92, 2.73, 2.46, 2.14], "images_cell_moment_muB": [1.0, 1.0, 1.0, 1.0, 1.0, 1.0, 1.0, 1.0, 1.0], "its_dips_relaxed": [{"minimum_eV": 1.93, "height_A": 0.8, "nearest_neighbours_A": {"S": [1.88, 1.88], "W": [2.1, 2.21, 2.21]}}]}, {"minimum_eV": 2.14, "height_A": -1.27, "nearest_neighbours_A": {"S": [1.76, 1.86], "W": [2.03, 2.57]}}, {"hop": "climbed", "top_eV": 2.28, "images_height_A": [-1.27, -1.53, -1.63, -1.79, -1.84, -1.45], "images_eV": [2.14, 2.28, 2.12, 2.16, 2.2, 2.0], "images_cell_moment_muB": [1.0, 1.0, 1.0, 1.0, 1.0, 1.0], "its_dips_relaxed": [{"minimum_eV": 1.99, "height_A": -1.46, "nearest_neighbours_A": {"S": [1.85, 1.85, 2.02], "W": [2.06]}}]}, {"minimum_eV": 2.0, "height_A": -1.45, "nearest_neighbours_A": {"S": [1.84, 1.85, 2.02], "W": [2.06]}}], "crosses_this_far_from_the_axis_A": 2.0, "higher_paths_tops_eV": [3.02]}, "structures": {"about": "Cartesian positions in Å, from r²SCAN+rVV10, of the guest and then of 24 of the sheet's atoms about its way.", "cell": [[14.286, 8.248, 0.0], [-14.286, 8.248, 0.0], [0.0, 0.0, 17.0]], "empty": ["W 3.14 -1.81 -0.03", "W 1.52 0.88 -0.08", "S 3.08 0.00 1.52", "S 3.16 0.02 -1.60", "W -1.52 0.88 -0.08", "S 0.00 0.00 -1.69", "S -1.54 2.66 1.52", "S -1.60 2.73 -1.60", "W 0.00 3.63 -0.03", "S 1.54 2.66 1.52", "S 1.60 2.73 -1.60", "W -1.58 -4.56 0.00", "W -3.14 -1.81 -0.03", "S -1.54 -2.66 1.52", "S -1.56 -2.75 -1.60", "W 1.58 -4.56 0.00", "W 0.00 -1.75 -0.08", "S 1.54 -2.66 1.52", "S 1.56 -2.75 -1.60", "S -4.72 -2.73 1.55", "S -4.76 -2.75 -1.56", "W -4.74 0.92 0.00", "S -3.08 0.00 1.52", "S -3.16 0.02 -1.60"], "landing_from_above": ["B -0.07 -0.05 0.90", "W 3.17 -1.85 -0.02", "W 1.62 0.95 -0.05", "S 3.13 -0.01 1.53", "S 3.20 -0.01 -1.59", "W -1.62 0.99 -0.06", "S 0.00 0.00 -1.58", "S -1.58 2.75 1.55", "S -1.60 2.81 -1.62", "W -0.01 3.67 -0.02", "S 1.56 2.73 1.54", "S 1.60 2.78 -1.60", "W -1.59 -4.59 0.00", "W -3.19 -1.84 -0.01", "S -1.57 -2.73 1.54", "S -1.62 -2.77 -1.59", "W 1.60 -4.59 -0.01", "W 0.03 -1.90 -0.06", "S 1.59 -2.74 1.55", "S 1.64 -2.79 -1.61", "S -4.76 -2.75 1.57", "S -4.78 -2.76 -1.55", "W -4.77 0.91 0.00", "S -3.14 0.01 1.54", "S -3.20 -0.01 -1.58"], "landing_from_below": ["B 0.00 -2.10 -1.48", "W 3.14 -1.81 -0.03", "W 1.58 0.88 -0.05", "S 3.13 0.00 1.53", "S 3.19 0.02 -1.59", "W -1.58 0.88 -0.05", "S 0.00 -0.08 -1.60", "S -1.56 2.67 1.55", "S -1.60 2.73 -1.58", "W 0.00 3.62 -0.01", "S 1.56 2.67 1.55", "S 1.60 2.73 -1.58", "W -1.56 -4.59 -0.03", "W -3.14 -1.81 -0.04", "S -1.61 -2.71 1.60", "S -1.66 -2.83 -1.82", "W 1.56 -4.59 -0.03", "W 0.00 -1.42 0.46", "S 1.61 -2.71 1.60", "S 1.66 -2.83 -1.82", "S -4.73 -2.73 1.54", "S -4.76 -2.74 -1.57", "W -4.76 0.92 0.00", "S -3.13 0.00 1.53", "S -3.19 0.02 -1.59"], "top_of_the_path": ["B -1.51 -1.45 -0.31", "W 3.31 -1.83 0.01", "W 1.64 0.88 -0.07", "S 3.18 0.00 1.56", "S 3.28 0.02 -1.58", "W -1.55 0.86 -0.19", "S 0.13 0.05 -1.71", "S -1.55 2.60 1.47", "S -1.58 2.74 -1.65", "W 0.00 3.61 -0.04", "S 1.55 2.66 1.54", "S 1.63 2.75 -1.59", "W -1.59 -4.58 -0.02", "W -3.49 -1.89 -0.10", "S -1.54 -2.57 1.35", "S -1.78 -2.76 -1.64", "W 1.60 -4.54 0.04", "W 0.45 -1.60 0.08", "S 1.76 -2.70 1.68", "S 1.68 -2.72 -1.55", "S -4.89 -2.76 1.59", "S -5.00 -2.82 -1.64", "W -4.80 0.91 -0.04", "S -3.16 -0.01 1.45", "S -3.29 0.01 -1.68"]}, "run_times": ["r²SCAN+rVV10 relaxations of the perfect sheet's unit in VASP, at eight lattice constants (3 atoms): 508 s on 32 vCPUs (AMD EPYC).", "r²SCAN+rVV10 relaxation in VASP, with any trials of other spin states, 14 runs (80 to 81 atoms): 297 to 10,586 s each on 32 vCPUs (AMD EPYC, Intel Xeon).", "a search for resting places and paths, by the learned potential PET-MAD-S 1.6 (81 atoms): 921 s on 8 vCPUs (AMD EPYC).", "r²SCAN+rVV10 relaxation of one image across its path, in VASP, 23 runs (81 atoms): 1,721 to 9,029 s each on 16 vCPUs (AMD EPYC, Intel Xeon).", "r²SCAN+rVV10 search for a saddle in VASP, with the guest's vibrations and any trials of other spin states there, 4 runs (81 atoms): 2,620 to 9,372 s each on 32 vCPUs (AMD EPYC).", "single points in VASP, with any trials of other spin states, by r²SCAN+rVV10, rev-vdW-DF2, RPBE+D3(0), 4 runs (80 to 81 atoms): 2,289 to 12,657 s each on 16 vCPUs (AMD EPYC, Intel Xeon).", "single points in VASP, with any trials of other spin states, by r²SCAN+rVV10, HSE06+D3(BJ), 4 runs (80 to 81 atoms): 2,567 to 6,007 s each on 32 vCPUs (AMD EPYC).", "single points in VASP, with any trials of other spin states, by r²SCAN+rVV10 (80 atoms): 4,153 s on 16 vCPUs (Intel Xeon).", "the guest's vibrations by finite differences, in r²SCAN+rVV10, in VASP (81 atoms): 2,451 s on 16 vCPUs (Intel Xeon).", "single points in VASP, with any trials of other spin states, by r²SCAN+rVV10, rev-vdW-DF2, RPBE+D3(0) (1 atoms): 650 s on 8 vCPUs (AMD EPYC).", "single points in VASP, with any trials of other spin states, by r²SCAN+rVV10, HSE06+D3(BJ) (1 atoms): 384 s on 8 vCPUs (AMD EPYC).", "single points in VASP, with any trials of other spin states, by r²SCAN+rVV10 (1 atoms): 112 s on 8 vCPUs (AMD EPYC)."]}